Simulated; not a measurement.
{"series": "decomposition of an adsorbed fragment, as the reaction changes (crystal: Si; face: (001)-2×1; cover of the other sites: none; bridging neighbouring atoms of two dimers in one row (Si and Si))", "what_changes": "the reaction", "about": "These values are gathered from the members' own records, and the series may have further members that aren't given here. A pair of members is compared in the methods that have both. The methods disagree on it if two put it in opposite orders, each by more than any stated margin, and it's otherwise too close to tell if one is within that margin. Signs are counted likewise. A percentage is null where the mean size is within the margin. Agreement between methods doesn't show that they're right.", "quantities": [{"quantity": "the barrier from the lowest earlier minimum on the surface to the saddle, in eV", "methods_and_checks": ["Plane-wave PAW DFT on slabs in the DFT code, with no zero-point terms. A learned potential proposed the structures, r²SCAN+rVV10 converged them, and any other method is a single point on those. This sort of step missed our check against measurements. Against a barrier that we estimated from the measured lifetime of SiH₃ on Si(001) and an assumed prefactor, with zero-point terms added and the lowest of our mechanisms, r²SCAN+rVV10 was 0.34 eV too low (36% of its size). On the same structures the error was 0.34 eV (37%) in HSE06-D3(BJ), 0.53 eV (56%) in rev-vdW-DF2, 0.40 eV (43%) in RPBE. RPBE has no dispersion term, so can put a state that dispersion binds, as it does a large adsorbed molecule, far too high. The methods' agreement is therefore also counted without it."], "members": [{"member": "AsH* → As* + H*", "note": "Its own record lists a doubt.", "r²SCAN+rVV10": 1.49, "HSE06-D3(BJ)": 1.6, "rev-vdW-DF2": 1.1, "RPBE": 1.19}, {"member": "BCl* → B* + Cl*", "note": "Its own record lists a doubt.", "r²SCAN+rVV10": 1.39, "HSE06-D3(BJ)": 1.47, "rev-vdW-DF2": 1.09, "RPBE": 1.07}, {"member": "BH* → B* + H*", "note": "Its own record lists a doubt. The program warned of one of its states in HSE06-D3(BJ).", "r²SCAN+rVV10": 2.03, "HSE06-D3(BJ)": 2.21, "rev-vdW-DF2": 1.89, "RPBE": 1.88}, {"member": "CH₂* → CH* + H*", "note": "Its own record lists a doubt.", "r²SCAN+rVV10": 2.07, "HSE06-D3(BJ)": 2.25, "rev-vdW-DF2": 1.76, "RPBE": 1.85}, {"member": "GaCH₃* → Ga* + CH₃*", "note": "Its own record says why its value may be off, so it's left out here."}, {"member": "GeH₂* → GeH* + H*", "note": "Its own record lists a doubt.", "r²SCAN+rVV10": 0.81, "HSE06-D3(BJ)": 0.93, "rev-vdW-DF2": 0.51, "RPBE": 0.57}, {"member": "PH* → P* + H*", "note": "Its own record lists a doubt. ", "r²SCAN+rVV10": 1.87, "HSE06-D3(BJ)": 2.07, "rev-vdW-DF2": 1.67, "RPBE": 1.81}, {"member": "SbH* → Sb* + H*", "note": "Its own record says why its value may be off, so it's left out here."}, {"member": "SiCl₂* → SiCl* + Cl*", "note": "Its own record lists a doubt.", "r²SCAN+rVV10": 0.57, "HSE06-D3(BJ)": 0.58, "rev-vdW-DF2": 0.27, "RPBE": 0.29}, {"member": "SiHCl* → SiCl* + H*", "note": "Its own record lists a doubt.", "r²SCAN+rVV10": 0.88, "HSE06-D3(BJ)": 0.96, "rev-vdW-DF2": 0.6, "RPBE": 0.52}, {"member": "SiHCl* → SiH* + Cl*", "note": "Its own record says why its value may be off, so it's left out here."}, {"member": "SiH₂* → SiH* + H*", "note": "Its own record lists a doubt.", "r²SCAN+rVV10": 1.02, "HSE06-D3(BJ)": 1.14, "rev-vdW-DF2": 0.75, "RPBE": 0.79}, {"member": "SnH₂* → SnH* + H*", "note": "Its own record lists a doubt.", "r²SCAN+rVV10": 0.58, "HSE06-D3(BJ)": 0.59, "rev-vdW-DF2": 0.3, "RPBE": 0.37}], "agreement": {"margin": 0.03, "all methods but RPBE": {"on_each_member's_sign": {"agree": 10, "disagree": 0}, "on_each_pair's_order": {"agree": 41, "disagree": 1, "too_close_to_tell": 3}}, "all methods": {"on_each_member's_sign": {"agree": 10, "disagree": 0}, "on_each_pair's_order": {"agree": 41, "disagree": 2, "too_close_to_tell": 2}}, "HSE06-D3(BJ) against r²SCAN+rVV10": {"on_each_member's_sign": {"agree": 10, "disagree": 0}, "on_each_pair's_order": {"agree": 43, "disagree": 0, "too_close_to_tell": 2}, "mean_difference": 0.109, "mean_absolute_difference_as_percent_of_the_mean_size": 8.6, "mean_absolute_difference_in_changes_between_members_as_percent_of_their_mean_size": 11.3}, "rev-vdW-DF2 against r²SCAN+rVV10": {"on_each_member's_sign": {"agree": 10, "disagree": 0}, "on_each_pair's_order": {"agree": 42, "disagree": 1, "too_close_to_tell": 2}, "mean_difference": -0.277, "mean_absolute_difference_as_percent_of_the_mean_size": 21.8, "mean_absolute_difference_in_changes_between_members_as_percent_of_their_mean_size": 10.4}, "RPBE against r²SCAN+rVV10": {"on_each_member's_sign": {"agree": 10, "disagree": 0}, "on_each_pair's_order": {"agree": 42, "disagree": 1, "too_close_to_tell": 2}, "mean_difference": -0.237, "mean_absolute_difference_as_percent_of_the_mean_size": 18.6, "mean_absolute_difference_in_changes_between_members_as_percent_of_their_mean_size": 14.5}}}, {"quantity": "the largest rise on the whole way from the reactants to the products, any desorption included, in eV", "methods_and_checks": ["Plane-wave PAW DFT on slabs in the DFT code, with no zero-point terms. A learned potential proposed the structures, r²SCAN+rVV10 converged them, and any other method is a single point on those. This sort of step missed our check against measurements. Against a barrier that we estimated from the measured lifetime of SiH₃ on Si(001) and an assumed prefactor, with zero-point terms added and the lowest of our mechanisms, r²SCAN+rVV10 was 0.34 eV too low (36% of its size). On the same structures the error was 0.34 eV (37%) in HSE06-D3(BJ), 0.53 eV (56%) in rev-vdW-DF2, 0.40 eV (43%) in RPBE. RPBE has no dispersion term, so can put a state that dispersion binds, as it does a large adsorbed molecule, far too high. The methods' agreement is therefore also counted without it."], "members": [{"member": "AsH* → As* + H*", "note": "Its own record lists a doubt.", "r²SCAN+rVV10": 1.49, "HSE06-D3(BJ)": 1.6, "rev-vdW-DF2": 1.1, "RPBE": 1.19}, {"member": "BCl* → B* + Cl*", "note": "Its own record lists a doubt.", "r²SCAN+rVV10": 1.39, "HSE06-D3(BJ)": 1.47, "rev-vdW-DF2": 1.09, "RPBE": 1.07}, {"member": "BH* → B* + H*", "note": "Its own record lists a doubt. The program warned of one of its states in HSE06-D3(BJ).", "r²SCAN+rVV10": 2.03, "HSE06-D3(BJ)": 2.21, "rev-vdW-DF2": 1.89, "RPBE": 1.88}, {"member": "CH₂* → CH* + H*", "note": "Its own record lists a doubt.", "r²SCAN+rVV10": 2.07, "HSE06-D3(BJ)": 2.25, "rev-vdW-DF2": 1.76, "RPBE": 1.85}, {"member": "GaCH₃* → Ga* + CH₃*", "note": "Its own record says why its value may be off, so it's left out here."}, {"member": "GeH₂* → GeH* + H*", "note": "Its own record lists a doubt.", "r²SCAN+rVV10": 0.81, "HSE06-D3(BJ)": 0.93, "rev-vdW-DF2": 0.51, "RPBE": 0.57}, {"member": "PH* → P* + H*", "note": "Its own record lists a doubt. ", "r²SCAN+rVV10": 1.87, "HSE06-D3(BJ)": 2.07, "rev-vdW-DF2": 1.67, "RPBE": 1.81}, {"member": "SbH* → Sb* + H*", "note": "Its own record says why its value may be off, so it's left out here."}, {"member": "SiCl₂* → SiCl* + Cl*", "note": "Its own record lists a doubt.", "r²SCAN+rVV10": 0.57, "HSE06-D3(BJ)": 0.58, "rev-vdW-DF2": 0.27, "RPBE": 0.29}, {"member": "SiHCl* → SiCl* + H*", "note": "Its own record lists a doubt.", "r²SCAN+rVV10": 0.88, "HSE06-D3(BJ)": 0.96, "rev-vdW-DF2": 0.6, "RPBE": 0.52}, {"member": "SiHCl* → SiH* + Cl*", "note": "Its own record says why its value may be off, so it's left out here."}, {"member": "SiH₂* → SiH* + H*", "note": "Its own record lists a doubt.", "r²SCAN+rVV10": 1.02, "HSE06-D3(BJ)": 1.14, "rev-vdW-DF2": 0.75, "RPBE": 0.79}, {"member": "SnH₂* → SnH* + H*", "note": "Its own record lists a doubt.", "r²SCAN+rVV10": 0.58, "HSE06-D3(BJ)": 0.59, "rev-vdW-DF2": 0.3, "RPBE": 0.37}], "agreement": {"margin": 0.03, "all methods but RPBE": {"on_each_member's_sign": {"agree": 10, "disagree": 0}, "on_each_pair's_order": {"agree": 41, "disagree": 1, "too_close_to_tell": 3}}, "all methods": {"on_each_member's_sign": {"agree": 10, "disagree": 0}, "on_each_pair's_order": {"agree": 41, "disagree": 2, "too_close_to_tell": 2}}, "HSE06-D3(BJ) against r²SCAN+rVV10": {"on_each_member's_sign": {"agree": 10, "disagree": 0}, "on_each_pair's_order": {"agree": 43, "disagree": 0, "too_close_to_tell": 2}, "mean_difference": 0.109, "mean_absolute_difference_as_percent_of_the_mean_size": 8.6, "mean_absolute_difference_in_changes_between_members_as_percent_of_their_mean_size": 11.3}, "rev-vdW-DF2 against r²SCAN+rVV10": {"on_each_member's_sign": {"agree": 10, "disagree": 0}, "on_each_pair's_order": {"agree": 42, "disagree": 1, "too_close_to_tell": 2}, "mean_difference": -0.277, "mean_absolute_difference_as_percent_of_the_mean_size": 21.8, "mean_absolute_difference_in_changes_between_members_as_percent_of_their_mean_size": 10.4}, "RPBE against r²SCAN+rVV10": {"on_each_member's_sign": {"agree": 10, "disagree": 0}, "on_each_pair's_order": {"agree": 42, "disagree": 1, "too_close_to_tell": 2}, "mean_difference": -0.237, "mean_absolute_difference_as_percent_of_the_mean_size": 18.6, "mean_absolute_difference_in_changes_between_members_as_percent_of_their_mean_size": 14.5}}}, {"quantity": "the reaction energy, in eV", "methods_and_checks": ["Plane-wave PAW DFT on slabs in the DFT code, with no zero-point terms. A learned potential proposed the structures, r²SCAN+rVV10 converged them, and any other method is a single point on those. This sort of step missed our check against measurements. Against a barrier that we estimated from the measured lifetime of SiH₃ on Si(001) and an assumed prefactor, with zero-point terms added and the lowest of our mechanisms, r²SCAN+rVV10 was 0.34 eV too low (36% of its size). On the same structures the error was 0.34 eV (37%) in HSE06-D3(BJ), 0.53 eV (56%) in rev-vdW-DF2, 0.40 eV (43%) in RPBE. RPBE has no dispersion term, so can put a state that dispersion binds, as it does a large adsorbed molecule, far too high. The methods' agreement is therefore also counted without it."], "members": [{"member": "AsH* → As* + H*", "note": "Its own record lists a doubt.", "r²SCAN+rVV10": -0.99, "HSE06-D3(BJ)": -0.99, "rev-vdW-DF2": -1.08, "RPBE": -1.01}, {"member": "BCl* → B* + Cl*", "note": "Its own record lists a doubt.", "r²SCAN+rVV10": 0.17, "HSE06-D3(BJ)": 0.32, "rev-vdW-DF2": 0.02, "RPBE": -0.06}, {"member": "BH* → B* + H*", "note": "Its own record lists a doubt. The program warned of one of its states in rev-vdW-DF2 and RPBE.", "r²SCAN+rVV10": 0.45, "HSE06-D3(BJ)": 0.61, "rev-vdW-DF2": 0.53, "RPBE": 0.5}, {"member": "CH₂* → CH* + H*", "note": "Its own record lists a doubt.", "r²SCAN+rVV10": -0.36, "HSE06-D3(BJ)": -0.3, "rev-vdW-DF2": -0.47, "RPBE": -0.35}, {"member": "GaCH₃* → Ga* + CH₃*", "note": "Its own record lists a doubt. In one of its states a bare dimer is flat, and the methods disagree on what that costs.", "r²SCAN+rVV10": -0.93, "HSE06-D3(BJ)": -0.96, "rev-vdW-DF2": -1.21, "RPBE": -1.12}, {"member": "GeH₂* → GeH* + H*", "note": "Its own record lists a doubt.", "r²SCAN+rVV10": -0.74, "HSE06-D3(BJ)": -0.71, "rev-vdW-DF2": -0.94, "RPBE": -0.81}, {"member": "PH* → P* + H*", "note": "Its own record lists a doubt.", "r²SCAN+rVV10": -0.94, "HSE06-D3(BJ)": -0.82, "rev-vdW-DF2": -0.61, "RPBE": -0.58}, {"member": "SbH* → Sb* + H*", "note": "Its own record lists a doubt.", "r²SCAN+rVV10": -0.9, "HSE06-D3(BJ)": -0.9, "rev-vdW-DF2": -1.01, "RPBE": -0.93}, {"member": "SiCl₂* → SiCl* + Cl*", "note": "Its own record lists a doubt.", "r²SCAN+rVV10": -0.25, "HSE06-D3(BJ)": -0.26, "rev-vdW-DF2": -0.46, "RPBE": -0.32}, {"member": "SiHCl* → SiCl* + H*", "note": "Its own record lists a doubt.", "r²SCAN+rVV10": -0.41, "HSE06-D3(BJ)": -0.38, "rev-vdW-DF2": -0.59, "RPBE": -0.49}, {"member": "SiHCl* → SiH* + Cl*", "note": "Its own record lists a doubt. The program warned of one of its states in RPBE.", "r²SCAN+rVV10": 0.0, "HSE06-D3(BJ)": 0.16, "rev-vdW-DF2": 0.18, "RPBE": 0.26}, {"member": "SiH₂* → SiH* + H*", "note": "Its own record lists a doubt.", "r²SCAN+rVV10": -0.42, "HSE06-D3(BJ)": -0.4, "rev-vdW-DF2": -0.58, "RPBE": -0.48}, {"member": "SnH₂* → SnH* + H*", "note": "Its own record lists a doubt.", "r²SCAN+rVV10": -0.88, "HSE06-D3(BJ)": -0.86, "rev-vdW-DF2": -1.1, "RPBE": -0.95}], "agreement": {"margin": 0.03, "all methods but RPBE": {"on_each_member's_sign": {"agree": 11, "disagree": 0, "too_close_to_tell": 2}, "on_each_pair's_order": {"agree": 65, "disagree": 6, "too_close_to_tell": 7}}, "all methods": {"on_each_member's_sign": {"agree": 11, "disagree": 1, "too_close_to_tell": 1}, "on_each_pair's_order": {"agree": 65, "disagree": 6, "too_close_to_tell": 7}}, "HSE06-D3(BJ) against r²SCAN+rVV10": {"on_each_member's_sign": {"agree": 12, "disagree": 0, "too_close_to_tell": 1}, "on_each_pair's_order": {"agree": 71, "disagree": 2, "too_close_to_tell": 5}, "mean_difference": 0.0546, "mean_absolute_difference_as_percent_of_the_mean_size": 10.6, "mean_absolute_difference_in_changes_between_members_as_percent_of_their_mean_size": 14.3}, "rev-vdW-DF2 against r²SCAN+rVV10": {"on_each_member's_sign": {"agree": 11, "disagree": 0, "too_close_to_tell": 2}, "on_each_pair's_order": {"agree": 65, "disagree": 5, "too_close_to_tell": 8}, "mean_difference": -0.0862, "mean_absolute_difference_as_percent_of_the_mean_size": 30.9, "mean_absolute_difference_in_changes_between_members_as_percent_of_their_mean_size": 34.6}, "RPBE against r²SCAN+rVV10": {"on_each_member's_sign": {"agree": 11, "disagree": 1, "too_close_to_tell": 1}, "on_each_pair's_order": {"agree": 68, "disagree": 5, "too_close_to_tell": 5}, "mean_difference": -0.0108, "mean_absolute_difference_as_percent_of_the_mean_size": 20.2, "mean_absolute_difference_in_changes_between_members_as_percent_of_their_mean_size": 31.5}}}]}